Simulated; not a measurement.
{"formula": "LiV2(PO4)3", "space_group": "P2_1/c", "property": "effective masses", "method": {"name": "r²SCAN+U without spin–orbit coupling or phonons, as the bare bands' conductivity masses, averaged over each edge's carriers at 300 K", "program": "The DFT code and BoltzTraP2 26.3.1"}, "notes": ["A carrier's mass is the harmonic mean over directions.", "The distance to the next band is the least at one k-point, among the states within 0.1 eV of the edge.", "A density-of-states mass is that of one band with both spins which would hold as many carriers.", "The moments are held in their order, which a real crystal may have lost at 300 K. Another order, even of nearly the same energy, can halve or double a heavy mass.", "Values are capped at 50 mₑ. A heavier mass is only rough, and the interpolation's noise can make it far too light.", "These masses can depend strongly on the U, and with the same U two codes differed by a quarter in one of our tests. Real carriers in such a crystal may hop as small polarons, which are left out.", "Coordinates of k are in the reciprocal axes of the conventional cell.", "The remaining notes are on the crystal's structure and ground state.", "A real form can lie above another if it is made at high pressure or temperature. DFT can also misrank two forms, as r²SCAN puts rutile above anatase, and hcp Co above bcc.", "r²SCAN+U can choose the wrong magnetic order, or give one to a crystal that really has none.", "A U can give moments to a compound with one d electron that really has none, as it does the metal SrVO₃, and VO₂, whose ions really pair."], "caution": "Some of these results are doubtful; see the notes after them.", "values": {"electron_mass_mₑ": 13, "electron_masses_by_direction_mₑ": {"at 27° from the normal to the bc plane": 8.1, "along b": 20, "at 7° from [10−1]": 20}, "electron_density_of_states_mass_mₑ": 6.4, "effective_density_of_conduction_states_at_300_K_per_cm3": 4.1e+20, "conduction_bottom_at": "near k = (0.17, 0.01, −0.32)", "distance_to_the_next_conduction_band_of_its_spin_eV": 0.0, "distance_to_the_conduction_bottom_of_the_other_spin_eV": 0.85, "hole_mass_mₑ": 33, "hole_masses_by_direction_mₑ": {"along b": 24, "at 13° from [10−1]": 27, "at 22° from [101]": "over 50"}, "hole_density_of_states_mass_mₑ": 11, "effective_density_of_valence_states_at_300_K_per_cm3": 9.7e+20, "valence_top_at": "near k = (0.5, 0.29, 0)", "distance_to_the_next_valence_band_of_its_spin_eV": 0.0, "distance_to_the_valence_top_of_the_other_spin_eV": 0.96}, "structure": {"cell": {"a": 8.327, "b": 8.551, "c": 14.331, "beta": 125.25}, "sites": [["Li", "4e", 0.0112, 0.2189, 0.3234], ["V", "4e", 0.1422, 0.5395, 0.3847], ["V", "4e", 0.3723, 0.5326, 0.12], ["P", "4e", 0.0358, 0.1131, 0.642], ["P", "4e", 0.25, 0.6181, 0.6466], ["P", "4e", 0.4601, 0.2473, 0.4915], ["O", "4e", 0.0079, 0.2294, 0.1834], ["O", "4e", 0.0811, 0.5104, 0.2324], ["O", "4e", 0.0935, 0.5754, 0.6681], ["O", "4e", 0.162, 0.5642, 0.9674], ["O", "4e", 0.1756, 0.5771, 0.5253], ["O", "4e", 0.1966, 0.1218, 0.6232], ["O", "4e", 0.2601, 0.1722, 0.933], ["O", "4e", 0.279, 0.7053, 0.1678], ["O", "4e", 0.3753, 0.6285, 0.4349], ["O", "4e", 0.4352, 0.5204, 0.7303], ["O", "4e", 0.4814, 0.189, 0.3985], ["O", "4e", 0.4839, 0.1219, 0.5728]], "relaxed_in": "r²SCAN+U (U = 1 eV on V)", "starting_structure": "a measured one from the Crystallography Open Database"}, "ground_state": {"method": "r²SCAN+U", "program": "dft", "energy_above_hull_meV_per_atom": 7, "magnetic_order": "ferromagnetic"}, "notes_on_the_results": {"notes": ["Holes, whose edge lies at a point near k = (0.5, 0.29, 0): 24.1 mₑ along b, 27.4 at 13° from [10−1] and 72 at 22° from [101], with a harmonic mean of 32.6. Their density-of-states mass, that of one band with both spins which would hold as many carriers as all their valleys do, is 11.4 mₑ. At the edge's own wavevector, the next band of its spin lies 0.03 eV lower. Among the states within 0.1 eV of the edge, that vertical distance falls to zero. The other spin's edge lies about 0.96 eV lower.", "The gap of these bands, 1.07 eV, is well under HSE06's, 2.70, but HSE06 can overstate the gaps of such compounds, so either may be the nearer.", "A check of the slopes at some points suggests that the interpolation makes the holes about 10% too heavy.", "The remaining notes are on the crystal's structure and ground state.", "Another structure of this formula, one from the Materials Project in space group R-3c, lies 6 meV per atom below the crystal."], "on_the_method": {"known_error": "We have no test on magnets or on bands as narrow as its electrons' and holes', whose masses depend strongly on the functional and the U, and whose real carriers often hop as small polarons."}}, "run_times": {"this_property": ["r²SCAN+U single point with band energies, 8 runs (72 atoms, 64 k-points, spin-polarised): from 72 s (bands at 2 k-points) to 5.6 min (bands at 160 k-points) on 16 vCPUs (AMD EPYC), summing to 32 min.", "BoltzTraP2, band interpolation and Boltzmann transport (72 atoms, 22 bands, 277 irreducible k-points): 4 s on 4 vCPUs (Intel Xeon).", "Together these used 8.6 vCPU-hours."]}}